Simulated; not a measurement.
{"series": "Loss of OSiH3 from MMe3(OSiH3) as a radical, in the gas", "what_changes": "the central atom, M", "about": "These values are gathered from the members' own records, and the series may have further members that aren't given here. A pair of members is compared in the methods that have both. The methods disagree on it if two put it in opposite orders, each by more than any stated margin, and it's otherwise too close to tell if one is within that margin. Signs are counted likewise. A percentage is null where the mean size is within the margin. Agreement between methods doesn't show that they're right.", "quantities": [{"quantity": "the reaction's enthalpy at 298 K, in kJ/mol", "methods_and_checks": ["Single points, in Gaussian bases, on PBE0-D3(BJ) structures, with shared vibrational and spin–orbit terms. CCSD(T) is in a triple-zeta basis, with MP2's correction to quadruple zeta. A member may never have been made. The check that follows covers only the members that are marked as within it. On 36 measured main-group bond enthalpies (nearly all to H, halogens or alkyls, and none of them to Ga or In), ωB97M-V is off by a mean of 10 kJ/mol (3.1%), and passes the marks that were set beforehand."], "members": [{"member": "SiMe3(OSiH3)", "ωB97M-V": 572.3, "PBE0-D3(BJ)": 541.2, "r²SCAN-D4": 537.1, "ωB97M(2)": 573.5, "CCSD(T)": 574.6}, {"member": "GeMe3(OSiH3)", "ωB97M-V": 464.3, "PBE0-D3(BJ)": 449.6, "r²SCAN-D4": 444.1, "ωB97M(2)": 475.8, "CCSD(T)": 477.2}, {"member": "SnMe3(OSiH3)", "ωB97M-V": 424.0, "PBE0-D3(BJ)": 409.0, "r²SCAN-D4": 404.0, "ωB97M(2)": 433.9, "CCSD(T)": 435.3}], "agreement": {"margin": 4.0, "all methods": {"on_each_member's_sign": {"agree": 3, "disagree": 0}, "on_each_pair's_order": {"agree": 3, "disagree": 0}}, "PBE0-D3(BJ) against ωB97M-V": {"on_each_member's_sign": {"agree": 3, "disagree": 0}, "on_each_pair's_order": {"agree": 3, "disagree": 0}, "mean_difference": -20.3, "mean_absolute_difference_as_percent_of_the_mean_size": 4.2, "mean_absolute_difference_in_changes_between_members_as_percent_of_their_mean_size": 11.1}, "r²SCAN-D4 against ωB97M-V": {"on_each_member's_sign": {"agree": 3, "disagree": 0}, "on_each_pair's_order": {"agree": 3, "disagree": 0}, "mean_difference": -25.1, "mean_absolute_difference_as_percent_of_the_mean_size": 5.2, "mean_absolute_difference_in_changes_between_members_as_percent_of_their_mean_size": 10.2}, "ωB97M(2) against ωB97M-V": {"on_each_member's_sign": {"agree": 3, "disagree": 0}, "on_each_pair's_order": {"agree": 3, "disagree": 0}, "mean_difference": 7.53, "mean_absolute_difference_as_percent_of_the_mean_size": 1.5, "mean_absolute_difference_in_changes_between_members_as_percent_of_their_mean_size": 6.9}, "CCSD(T) against ωB97M-V": {"on_each_member's_sign": {"agree": 3, "disagree": 0}, "on_each_pair's_order": {"agree": 3, "disagree": 0}, "mean_difference": 8.83, "mean_absolute_difference_as_percent_of_the_mean_size": 1.8, "mean_absolute_difference_in_changes_between_members_as_percent_of_their_mean_size": 7.1}}}, {"quantity": "the length of the bond that breaks, in Å", "methods_and_checks": ["Relaxed in PBE0-D3(BJ), in the DFT code. On 33 measured gas-phase bond lengths, PBE0-D3(BJ) is off by a mean of 0.009 Å (0.5%), and passes the marks that were set beforehand."], "members": [{"member": "SiMe3(OSiH3)", "PBE0-D3(BJ)": 1.653}, {"member": "GeMe3(OSiH3)", "PBE0-D3(BJ)": 1.794}, {"member": "SnMe3(OSiH3)", "PBE0-D3(BJ)": 1.987}]}]}